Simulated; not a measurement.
{"formula": "BaCa5Zn6", "space_group": "Cmmm", "property": "Bader charges", "method": {"name": "r²SCAN, with Bader's analysis of the density", "program": "our DFT code", "known_error": "In our tests on over 100 crystals, our DFT code's and VASP's mean charges of an element differed by 0.01 e in the median, and by about 0.3 e at most, in perchlorates, where our DFT code's match a calculation with all the electrons."}, "notes": ["A Bader charge is not an oxidation state: in a salt it's usually smaller, and in an alloy it also counts how the atoms share the space.", "Our own script averages the atoms' charges, and gives any maximum of the density on a bond between two like atoms of a non-metal or metalloid to those atoms.", "Electrons between the atoms, as in an electride, count as an atom's unless the density has a maximum there."], "structure": {"cell": {"a": 5.291, "b": 15.889, "c": 7.407}, "sites": [["Ba", "2a", 0, 0, 0], ["Ca", "2d", 0, 0, 0.5], ["Ca", "4i", 0, 0.3312, 0], ["Ca", "4j", 0, 0.3361, 0.5], ["Zn", "4l", 0, 0.5, 0.2703], ["Zn", "8n", 0, 0.1734, 0.2632]], "relaxed_in": "r²SCAN", "starting_structure": "a calculated one from the Alexandria database"}, "values": {"mean_charges_e": {"Ba": 0.96, "Ca": 1.29, "Zn": -1.24}, "mean_basin_volumes_Å3": {"Ba": 28.5, "Ca": 15.9, "Zn": 33.9}}, "ground_state": {"method": "r²SCAN", "program": "our DFT code", "energy_above_hull_meV_per_atom": 57, "magnetic_order": "none"}, "run_times": {"this_property": ["Our DFT code, r²SCAN single point with Bader charges (12 atoms, 320 k-points): 17 s on 16 vCPUs (AMD EPYC)."]}}